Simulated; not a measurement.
{"series": "Loss of a proton from Ni(II) with 1 × ethylenediaminetetraacetate, at a net charge of q", "what_changes": "the net charge q, by protons", "about": "These values are gathered from the members' own records, and the series may have further members that aren't given here. A pair of members is compared in the methods that have both. The methods disagree on it if two put it in opposite orders, each by more than any stated margin, and it's otherwise too close to tell if one is within that margin. Signs are counted likewise. A percentage is null where the mean size is within the margin. Agreement between methods doesn't show that they're right.", "quantities": [{"quantity": "pKa, with 12 outer waters", "methods_and_checks": ["Single points in def2-TZVPD and SMD water, with any CCSD(T) in a local approximation (DLPNO) and near its basis limit, on B3LYP-D4's structures and vibrations of the lowest forms that a learned potential proposed, at 25 °C. Any CCSD(T) has ωB97M-V's outer waters. All methods share their arrangements, which scatter by about 6 kJ/mol a solute, so small differences between members may be chance. Against 183 pKa values of complexes and oxoacids that were measured, or follow from measured constants, ωB97M-V's values with 12 outer waters were 1.6 powers of ten off on average (26% of their mean size), with a mean error of −0.3. The other methods' average misses were: PBE0-D3(BJ) 2.2, r²SCAN-D4 2.6, CCSD(T) 2.1 (on 81). Between like-charged cases that differ only in the ion or the ligand, the 1548 changes were off by 55% of their measured mean size, and 90% of the 1221 of a power of ten or more had the right sign. Within one oxidation state, the 563 changes were off by 80% of their measured mean size, and 85% of the 362 of a power of ten or more had the right sign. The check of ωB97M-V, whose marks were 2 powers of ten, 50% and 85%, was missed. "], "members": [{"member": "q = −1", "note": "[Ni(C₁₀H₁₃N₂O₈)]⁻ + H₂O ⇌ [Ni(C₁₀H₁₂N₂O₈)(H₂O)]²⁻ + H⁺. Its record lists a doubt.", "ωB97M-V": 4.7, "PBE0-D3(BJ)": 3.6, "r²SCAN-D4": 3.5}, {"member": "q = −2", "note": "[Ni(C₁₀H₁₂N₂O₈)(H₂O)]²⁻ ⇌ [Ni(C₁₀H₁₂N₂O₈)(OH)]³⁻ + H⁺. Its record lists a doubt.", "ωB97M-V": 12.9, "PBE0-D3(BJ)": 13.5, "r²SCAN-D4": 12.7}], "agreement": {"margin": 0.5, "all methods": {"on_each_member's_sign": {"agree": 2, "disagree": 0}, "on_each_pair's_order": {"agree": 1, "disagree": 0}}, "PBE0-D3(BJ) against ωB97M-V": {"on_each_member's_sign": {"agree": 2, "disagree": 0}, "on_each_pair's_order": {"agree": 1, "disagree": 0}, "mean_difference": -0.25, "mean_absolute_difference_as_percent_of_the_mean_size": 9.7, "mean_absolute_difference_in_changes_between_members_as_percent_of_their_mean_size": 20.7}, "r²SCAN-D4 against ωB97M-V": {"on_each_member's_sign": {"agree": 2, "disagree": 0}, "on_each_pair's_order": {"agree": 1, "disagree": 0}, "mean_difference": -0.7, "mean_absolute_difference_as_percent_of_the_mean_size": 8.0, "mean_absolute_difference_in_changes_between_members_as_percent_of_their_mean_size": 12.2}}}, {"quantity": "pKa, with no outer waters", "methods_and_checks": ["Single points in def2-TZVPD and SMD water, with any CCSD(T) in a local approximation (DLPNO) and near its basis limit, on B3LYP-D4's structures and vibrations of the lowest forms that a learned potential proposed, at 25 °C. Each species' form was chosen by ωB97M-V, allowing for outer waters, and so needn't be its lowest without them, or in another method. Against 184 pKa values of complexes and oxoacids that were measured, or follow from measured constants, ωB97M-V's values with no outer waters were 3.7 powers of ten off on average (61% of their mean size), with a mean error of −1.6. The other methods' average misses were: PBE0-D3(BJ) 3.7, r²SCAN-D4 3.6, LC-ωPBE-D3(BJ) 3.8, CCSD(T) 4.3 (on 98). Between like-charged cases that differ only in the ion or the ligand, the 1583 changes were off by 91% of their measured mean size, and 87% of the 1256 of a power of ten or more had the right sign. Within one oxidation state, the 564 changes were off by 118% of their measured mean size, and 85% of the 363 of a power of ten or more had the right sign. The check of ωB97M-V, whose marks were 2 powers of ten, 50% and 85%, was missed. "], "members": [{"member": "q = −1", "note": "[Ni(C₁₀H₁₃N₂O₈)]⁻ + H₂O ⇌ [Ni(C₁₀H₁₂N₂O₈)(H₂O)]²⁻ + H⁺. Its record lists a doubt.", "ωB97M-V": 3.6, "PBE0-D3(BJ)": 5.6, "r²SCAN-D4": 4.2, "LC-ωPBE-D3(BJ)": 6.9}, {"member": "q = −2", "note": "[Ni(C₁₀H₁₂N₂O₈)(H₂O)]²⁻ ⇌ [Ni(C₁₀H₁₂N₂O₈)(OH)]³⁻ + H⁺. Its record lists a doubt.", "ωB97M-V": 16.8, "PBE0-D3(BJ)": 20.8, "r²SCAN-D4": 19.5, "LC-ωPBE-D3(BJ)": 20.2}], "agreement": {"margin": 0.5, "all methods": {"on_each_member's_sign": {"agree": 2, "disagree": 0}, "on_each_pair's_order": {"agree": 1, "disagree": 0}}, "PBE0-D3(BJ) against ωB97M-V": {"on_each_member's_sign": {"agree": 2, "disagree": 0}, "on_each_pair's_order": {"agree": 1, "disagree": 0}, "mean_difference": 3.0, "mean_absolute_difference_as_percent_of_the_mean_size": 29.4, "mean_absolute_difference_in_changes_between_members_as_percent_of_their_mean_size": 15.2}, "r²SCAN-D4 against ωB97M-V": {"on_each_member's_sign": {"agree": 2, "disagree": 0}, "on_each_pair's_order": {"agree": 1, "disagree": 0}, "mean_difference": 1.65, "mean_absolute_difference_as_percent_of_the_mean_size": 16.2, "mean_absolute_difference_in_changes_between_members_as_percent_of_their_mean_size": 15.9}, "LC-ωPBE-D3(BJ) against ωB97M-V": {"on_each_member's_sign": {"agree": 2, "disagree": 0}, "on_each_pair's_order": {"agree": 1, "disagree": 0}, "mean_difference": 3.35, "mean_absolute_difference_as_percent_of_the_mean_size": 32.8, "mean_absolute_difference_in_changes_between_members_as_percent_of_their_mean_size": 0.8}}}]}